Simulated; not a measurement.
{"formula": "Ba6Te3SCl2", "space_group": "C2/m", "property": "Bader charges", "method": {"name": "r²SCAN+rVV10, with Bader's analysis of the density", "program": "our DFT code", "known_error": "In our tests on over 100 crystals, our DFT code's and VASP's mean charges of an element differed by 0.01 e in the median, and by about 0.3 e at most, in perchlorates, where our DFT code's match a calculation with all the electrons."}, "notes": ["A Bader charge is not an oxidation state: in a salt it's usually smaller, and in an alloy it also counts how the atoms share the space.", "Our own script averages the atoms' charges, and gives any maximum of the density on a bond between two like atoms of a non-metal or metalloid to those atoms.", "Electrons between the atoms, as in an electride, count as an atom's unless the density has a maximum there.", "The values leave out spin–orbit coupling."], "structure": {"cell": {"a": 8.248, "b": 14.278, "c": 8.035, "beta": 109.94}, "sites": [["Ba", "4i", 0.2563, 0, 0.7368], ["Ba", "8j", 0.2394, 0.3387, 0.7336], ["Te", "2a", 0, 0, 0], ["Te", "4g", 0, 0.3295, 0], ["S", "2d", 0, 0.5, 0.5], ["Cl", "4h", 0, 0.1658, 0.5]], "relaxed_in": "r²SCAN+rVV10", "starting_structure": "a calculated one from the Alexandria database"}, "values": {"mean_charges_e": {"Ba": 1.32, "Te": -1.49, "S": -1.57, "Cl": -0.94}, "mean_basin_volumes_Å3": {"Ba": 30.0, "Te": 52.4, "S": 38.3, "Cl": 34.6}}, "ground_state": {"method": "r²SCAN+rVV10", "program": "our DFT code", "energy_above_hull_meV_per_atom": 31, "magnetic_order": "none"}, "run_times": {"this_property": ["Our DFT code, r²SCAN+rVV10 single point with Bader charges (12 atoms, 6×6×6 k-mesh): 26 s on 16 vCPUs (Intel Xeon)."]}}